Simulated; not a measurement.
{"material": "ScAs on GaAs(001)", "family": "semiconductors under one contact", "design": {"semiconductor": "GaAs", "face": "(001)", "contact": "ScAs"}, "name": "ScAs on GaAs(001)", "semiconductor": "GaAs", "semiconductor_face": "(001)", "contact": "ScAs", "contact_structure": "rock salt", "contact_space_group": "Fm-3m", "spin": "none, so any magnetic order is left out", "terminating_element": null, "segregated_element": null, "method": "Periodic cells of alternating semiconductor and contact, each with two interfaces and its own orientation of the contact, which takes the strain. The learned potential PET-MAD chose each cell's endings and arrangement. Our DFT code then relaxed all but the semiconductor's middle in r²SCAN (PAW, 480 eV). A barrier joins r²SCAN's Fermi level to the bulk's HSE06 band edges through the electrostatic potential in that middle, with spin–orbit coupling in the valence edge. It and the interface energy are means of the cell's two interfaces. The interface energy is against the bulk semiconductor and the strained contact, whose strain energy is the learned potential's, at the chemical potentials given, which are in the middle of any range that is left free, and against the pure element for any added atoms. That with no reservoir has each cell at the potentials that favour it least, of those that the two crystals allow. A relaxation has settled once its forces are under 0.12 eV/Å and the next step promises under 0.03 eV, or once they are under 0.35 eV/Å and two steps have gained under 0.03 eV.", "check_against_measurements": {"summary": "The calculated electron barriers were compared with 84 published values, for cleanly laid metals and a few silicides on 16 semiconductors, and their difference between two semiconductors under one contact was 0.42 eV off (root mean square), or 0.38 eV without two partly finished cases. Diamond, SiC, GaN and ZnO were then set aside, as their barriers had been 0.6 to 1.2 eV off in separate checks of changing the contact, and on the other eleven it was 0.30 eV off, against 0.58 eV for predicting none, with barriers that were 0.16 eV too low on average, and nearly 0.4 eV on ZnS, ZnTe and CdTe. The difference between two contacts on one III–V crystal was worse than predicting none, and so was that between two nitrides or other such compounds on Si or Ge. On Ge, counting a later comparison, six of the seven contacts that were calculated under 0.35 eV measure 0.49 to 0.60. The ordered alloys, InAs, GaSb, AlSb, AlP, BP, BAs, BeTe, CdSe, the polar faces of CdS, compound contacts on any of these but Si and Ge, hole barriers, interface energies and the effect of changing the face are unchecked.", "properties": {"electron barrier": {"bar": "missed, with an error in a change of 0.42 eV, against a bar of 0.40 and 1.50 for predicting no change, once two partly finished cases are counted", "least_change_taken_as_resolved": "0.45 eV"}}, "failed": {"a barrier's change between two contacts on one III–V crystal": "an error in a change of 0.22 eV, against a bar of 0.40 and 0.17 for predicting no change", "a barrier's change between two nitrides or other such compounds on Si or Ge": "an error in a change of 0.36 eV, against a bar of 0.40 and 0.26 for predicting no change"}}, "notes": ["arsenic's chemical potential is against its layers as r²SCAN relaxed them, which lie much further apart than in grey arsenic", "every interface is clean and at 0 K; the search lets the outer 3 to 4 Å of each crystal mix, which for a reactive metal can take up most or all of the contact, as that may be only 11 Å thick", "the search is short and can miss the lowest arrangement, and the barriers have no image lowering or band bending", "the k-mesh is shifted to leave out the zone's centre, so states at a band's very edge aren't sampled; a negative barrier means that the Fermi level lies in the band, and its size is rough", "VASP supplied the band edges' small steps from the k-mesh to the true extrema, and the spin–orbit shift"], "electron_barrier_eV": 1.06, "hole_barrier_eV": 0.17, "hse06_band_gap_eV": 1.23, "interface_energy_J_per_m2": 0.91, "interface_energy_with_no_reservoir_J_per_m2": 0.98, "values_are": "means over the cells", "cells_without_a_result": 0, "barrier_standard_error_eV": 0.1, "barrier_standard_error_is": "from the 0.14 eV by which such a contact's cells usually scatter", "chemical_potentials_against_the_elements_eV": {"Ga": -0.45, "As": -0.45, "Sc": -2.77}, "cells": [{"contact_face": "(100)", "contact_strains_percent": [3.6, 3.6], "area_angstrom2": 64.3, "formula": "As60Ga36Sc24", "electron_barrier_eV": 1.09, "hole_barrier_eV": 0.14, "interface_energy_J_per_m2": 0.75, "k_mesh": [4, 4, 1], "largest_force_eV_per_angstrom": 0.018, "relaxation_settled": true, "thickest_mixed_layer_angstrom": 0.0, "contact_atoms": 48, "contact_atoms_over_3.6_angstrom_from_the_semiconductors": 36, "structure_from_the_learned_potential": {"lattice_angstrom": [[8.019, 0.0, 0.0], [0.0, 8.019, 0.0], [1.998, 2.0, 41.822]], "species": ["As", "As", "As", "As", "Sc", "Sc", "Sc", "Sc", "Sc", "Sc", "Sc", "Sc", "As", "As", "As", "As", "Ga", "Ga", "As", "As", "As", "As", "Ga", "Ga", "Ga", "Ga", "As", "As", "As", "As", "Ga", "Ga", "Ga", "Ga", "As", "As", "As", "As", "Ga", "Ga", "Ga", "Ga", "As", "As", "As", "As", "Ga", "Ga", "Ga", "Ga", "As", "As", "As", "As", "Ga", "Ga", "Ga", "Ga", "As", "As", "As", "As", "Ga", "Ga", "Ga", "Ga", "As", "As", "As", "As", "Ga", "Ga", "Ga", "Ga", "As", "As", "As", "As", "Ga", "Ga", "Ga", "Ga", "As", "As", "As", "As", "Ga", "Ga", "As", "As", "As", "As", "Sc", "Sc", "Sc", "Sc", "Sc", "Sc", "Sc", "Sc", "As", "As", "As", "As", "Sc", "As", "Sc", "As", "Sc", "As", "Sc", "As", "Sc", "As", "Sc", "As", "Sc", "As", "Sc", "As"], "cartesian_positions_angstrom": [[4.014, 1.985, -16.85], [0.004, 1.985, -16.853], [4.014, 6.042, -16.85], [0.005, 6.042, -16.853], [2.009, 4.014, -16.88], [6.02, 4.014, -16.88], [6.021, 8.023, -16.825], [2.01, 8.023, -16.825], [4.015, 2.184, -14.168], [0.005, 2.184, -14.17], [4.015, 5.837, -14.168], [0.005, 5.837, -14.169], [2.01, 4.009, -14.172], [6.02, 4.009, -14.172], [2.008, 8.018, -13.988], [6.018, 8.018, -13.988], [0.003, 8.016, -12.207], [4.013, 8.016, -12.207], [4.012, 5.764, -11.37], [0.002, 5.764, -11.37], [4.014, 2.248, -11.37], [0.004, 2.248, -11.37], [2.008, 2.031, -9.942], [6.018, 2.031, -9.942], [2.006, 5.979, -9.941], [6.016, 5.979, -9.941], [6.018, 8.015, -8.538], [2.008, 8.015, -8.538], [2.007, 4.004, -8.474], [6.017, 4.004, -8.474], [0.002, -0.002, -7.116], [4.012, -0.002, -7.116], [0.002, 4.008, -7.073], [4.012, 4.008, -7.072], [4.01, 6.02, -5.667], [4.01, 1.994, -5.667], [8.02, 6.02, -5.668], [8.02, 1.994, -5.667], [6.015, 2.005, -4.253], [6.015, 6.015, -4.253], [2.005, 2.005, -4.253], [2.005, 6.015, -4.253], [6.015, 4.01, -2.835], [6.015, 0.0, -2.835], [2.005, 4.01, -2.835], [2.005, 0.0, -2.835], [0.0, 0.0, -1.418], [0.0, 4.01, -1.418], [4.01, 0.0, -1.418], [4.01, 4.01, -1.418], [0.0, 2.005, 0.0], [0.0, 6.015, 0.0], [4.01, 2.005, 0.0], [4.01, 6.015, 0.0], [2.005, 6.015, 1.418], [2.005, 2.005, 1.418], [6.015, 6.015, 1.418], [6.015, 2.005, 1.418], [2.005, 0.0, 2.835], [2.005, 4.01, 2.835], [6.015, 0.0, 2.835], [6.015, 4.01, 2.835], [4.01, 4.01, 4.253], [4.01, 0.0, 4.253], [8.019, 4.01, 4.253], [8.019, 0.0, 4.253], [4.0, 6.014, 5.667], [4.0, 2.005, 5.667], [8.026, 6.014, 5.667], [8.025, 2.004, 5.667], [6.012, 2.007, 7.073], [6.012, 6.017, 7.073], [2.002, 2.007, 7.115], [2.003, 6.017, 7.115], [6.012, 4.011, 8.473], [6.012, 0.001, 8.473], [2.003, 4.011, 8.536], [2.003, 8.02, 8.536], [7.986, 4.013, 9.941], [4.038, 8.02, 9.942], [4.038, 4.01, 9.942], [7.986, 0.004, 9.941], [7.764, 2.008, 11.368], [4.246, 6.015, 11.37], [7.764, 6.018, 11.368], [4.246, 2.005, 11.37], [1.995, 2.007, 12.208], [1.995, 6.017, 12.208], [1.998, 0.004, 13.988], [1.999, 4.013, 13.988], [6.01, 4.013, 14.171], [6.01, 8.024, 14.171], [4.182, 6.02, 14.166], [7.835, 2.008, 14.167], [4.182, 2.01, 14.167], [7.835, 6.018, 14.166], [2.0, 8.023, 16.819], [2.0, 4.012, 16.819], [6.01, 4.014, 16.875], [6.01, 0.005, 16.875], [3.981, 6.018, 16.85], [0.017, 2.009, 16.853], [3.982, 2.009, 16.852], [0.018, 6.018, 16.85], [0.004, 6.016, 19.556], [6.01, 8.022, 19.566], [0.004, 2.006, 19.564], [6.01, 4.011, 19.566], [3.999, 6.016, 19.556], [2.001, 8.023, 19.544], [3.999, 2.006, 19.563], [2.001, 4.011, 19.544], [6.012, 4.002, 22.263], [4.005, 6.015, 22.256], [6.012, 8.026, 22.263], [4.005, 2.005, 22.276], [2.002, 4.002, 22.255], [-0.002, 6.015, 22.256], [2.002, 8.026, 22.255], [-0.002, 2.005, 22.276]]}, "structure_relaxed_in_r2scan": {"lattice_angstrom": [[8.019, 0.0, 0.0], [0.0, 8.019, 0.0], [1.998, 2.004, 41.848]], "species": ["As", "As", "As", "As", "Sc", "Sc", "Sc", "Sc", "Sc", "Sc", "Sc", "Sc", "As", "As", "As", "As", "Ga", "Ga", "As", "As", "As", "As", "Ga", "Ga", "Ga", "Ga", "As", "As", "As", "As", "Ga", "Ga", "Ga", "Ga", "As", "As", "As", "As", "Ga", "Ga", "Ga", "Ga", "As", "As", "As", "As", "Ga", "Ga", "Ga", "Ga", "As", "As", "As", "As", "Ga", "Ga", "Ga", "Ga", "As", "As", "As", "As", "Ga", "Ga", "Ga", "Ga", "As", "As", "As", "As", "Ga", "Ga", "Ga", "Ga", "As", "As", "As", "As", "Ga", "Ga", "Ga", "Ga", "As", "As", "As", "As", "Ga", "Ga", "As", "As", "As", "As", "Sc", "Sc", "Sc", "Sc", "Sc", "Sc", "Sc", "Sc", "As", "As", "As", "As", "Sc", "As", "Sc", "As", "Sc", "As", "Sc", "As", "Sc", "As", "Sc", "As", "Sc", "As", "Sc", "As"], "cartesian_positions_angstrom": [[4.013, 1.99, -16.865], [0.003, 1.99, -16.869], [4.013, 6.034, -16.865], [0.003, 6.034, -16.869], [2.007, 4.012, -16.891], [6.019, 4.012, -16.891], [6.019, 8.022, -16.835], [2.006, 8.022, -16.835], [4.013, 2.183, -14.19], [0.003, 2.182, -14.192], [4.013, 5.839, -14.191], [0.003, 5.839, -14.193], [2.007, 4.011, -14.173], [6.018, 4.011, -14.173], [2.007, 8.021, -14.001], [6.017, 8.021, -14.001], [0.001, 8.02, -12.161], [4.011, 8.02, -12.161], [4.011, 5.762, -11.376], [0.001, 5.762, -11.377], [4.011, 2.257, -11.376], [0.002, 2.258, -11.376], [2.006, 2.03, -9.947], [6.016, 2.03, -9.947], [2.006, 5.988, -9.947], [6.016, 5.988, -9.947], [6.016, 8.018, -8.542], [2.006, 8.018, -8.542], [2.006, 4.009, -8.484], [6.016, 4.009, -8.484], [0.001, -0.001, -7.117], [4.011, -0.001, -7.116], [0.001, 4.009, -7.073], [4.011, 4.009, -7.073], [4.01, 6.023, -5.674], [4.01, 1.995, -5.674], [8.02, 6.023, -5.674], [8.02, 1.995, -5.674], [6.015, 2.005, -4.253], [6.015, 6.015, -4.253], [2.005, 2.005, -4.253], [2.005, 6.015, -4.253], [6.015, 4.01, -2.835], [6.015, 0.0, -2.835], [2.005, 4.01, -2.835], [2.005, 0.0, -2.835], [0.0, 0.0, -1.418], [0.0, 4.01, -1.418], [4.01, 0.0, -1.418], [4.01, 4.01, -1.418], [0.0, 2.005, 0.0], [0.0, 6.015, 0.0], [4.01, 2.005, 0.0], [4.01, 6.015, 0.0], [2.005, 6.015, 1.418], [2.005, 2.005, 1.418], [6.015, 6.015, 1.418], [6.015, 2.005, 1.418], [2.005, 0.0, 2.835], [2.005, 4.01, 2.835], [6.015, 0.0, 2.835], [6.015, 4.01, 2.835], [4.01, 4.01, 4.253], [4.01, 0.0, 4.253], [8.019, 4.01, 4.253], [8.019, 0.0, 4.253], [3.999, 6.015, 5.672], [3.999, 2.005, 5.672], [8.027, 6.015, 5.672], [8.027, 2.005, 5.672], [6.013, 2.006, 7.071], [6.013, 6.016, 7.071], [2.003, 2.006, 7.114], [2.003, 6.016, 7.114], [6.012, 4.011, 8.48], [6.012, 0.001, 8.48], [2.002, 4.011, 8.538], [2.002, 8.021, 8.538], [7.991, 4.012, 9.942], [4.033, 8.022, 9.942], [4.033, 4.011, 9.942], [7.991, 0.003, 9.942], [7.763, 2.007, 11.37], [4.258, 6.017, 11.37], [7.763, 6.017, 11.37], [4.258, 2.007, 11.37], [2.001, 2.008, 12.156], [2.001, 6.018, 12.155], [2.0, 0.003, 13.994], [2.0, 4.012, 13.994], [6.01, 4.013, 14.165], [6.01, 8.023, 14.165], [4.182, 6.018, 14.182], [7.837, 2.008, 14.184], [4.182, 2.008, 14.184], [7.837, 6.018, 14.182], [2.0, 8.024, 16.826], [2.0, 4.011, 16.826], [6.01, 4.011, 16.882], [6.01, 0.004, 16.882], [3.988, 6.017, 16.856], [0.012, 2.008, 16.859], [3.988, 2.008, 16.859], [0.013, 6.017, 16.855], [0.002, 6.017, 19.564], [6.01, 8.022, 19.57], [0.002, 2.007, 19.575], [6.01, 4.011, 19.57], [3.999, 6.017, 19.564], [2.001, 8.022, 19.548], [3.999, 2.007, 19.575], [2.001, 4.011, 19.548], [6.011, 4.005, 22.272], [4.005, 6.016, 22.266], [6.011, 8.028, 22.272], [4.005, 2.006, 22.289], [2.001, 4.005, 22.261], [-0.003, 6.016, 22.266], [2.001, 8.027, 22.261], [-0.003, 2.007, 22.289]]}}, {"contact_face": "(100)", "contact_strains_percent": [3.6, 3.6], "area_angstrom2": 80.4, "formula": "As75Ga48Sc30", "electron_barrier_eV": 1.03, "hole_barrier_eV": 0.19, "interface_energy_J_per_m2": 1.08, "k_mesh": [4, 4, 1], "largest_force_eV_per_angstrom": 0.023, "relaxation_settled": true, "thickest_mixed_layer_angstrom": 0.0, "contact_atoms": 60, "contact_atoms_over_3.6_angstrom_from_the_semiconductors": 40, "structure_from_the_learned_potential": {"lattice_angstrom": [[4.01, 8.019, 0.0], [-8.019, 4.01, 0.0], [-0.002, -4.004, 42.921]], "species": ["As", "As", "Sc", "As", "As", "Sc", "Sc", "Sc", "Sc", "As", "Sc", "Sc", "As", "Sc", "Sc", "As", "As", "As", "As", "Sc", "Ga", "Ga", "Ga", "Ga", "As", "As", "As", "As", "As", "Ga", "Ga", "Ga", "Ga", "Ga", "As", "As", "As", "As", "As", "Ga", "Ga", "Ga", "Ga", "Ga", "As", "As", "As", "As", "As", "Ga", "Ga", "Ga", "Ga", "Ga", "As", "As", "As", "As", "As", "Ga", "Ga", "Ga", "Ga", "Ga", "As", "As", "As", "As", "As", "Ga", "Ga", "Ga", "Ga", "Ga", "As", "As", "As", "As", "As", "Ga", "Ga", "Ga", "Ga", "Ga", "As", "As", "As", "As", "As", "Ga", "Ga", "Ga", "Ga", "Ga", "As", "As", "As", "As", "As", "Ga", "Ga", "Ga", "Ga", "Ga", "As", "As", "As", "As", "As", "Ga", "Ga", "Ga", "Ga", "Sc", "As", "As", "As", "As", "Sc", "Sc", "As", "Sc", "Sc", "As", "Sc", "Sc", "Sc", "Sc", "As", "As", "Sc", "As", "As", "Sc", "As", "Sc", "As", "Sc", "As", "Sc", "As", "Sc", "As", "Sc", "As", "Sc", "As", "Sc", "As", "Sc", "As", "Sc", "As"], "cartesian_positions_angstrom": [[-2.414, 7.186, -17.504], [-5.6, 4.84, -17.503], [-2.0, 10.024, -17.49], [3.183, 6.411, -17.374], [-3.177, 1.606, -17.375], [0.396, 6.799, -17.395], [-0.387, 1.219, -17.394], [-5.254, 7.657, -17.353], [-2.758, 4.37, -17.352], [0.004, 4.009, -17.21], [-2.352, 7.251, -14.937], [-5.665, 4.768, -14.936], [-1.999, 10.02, -14.85], [-4.731, 10.386, -14.696], [0.732, 9.652, -14.695], [0.418, 6.852, -14.621], [-0.414, 1.158, -14.621], [-2.822, 4.406, -14.491], [-5.193, 7.615, -14.491], [0.002, 4.006, -13.861], [-7.222, 4.264, -12.518], [-0.793, 7.754, -12.518], [-4.49, 4.13, -12.486], [-3.52, 7.893, -12.486], [0.021, 9.944, -11.482], [-4.024, 10.095, -11.479], [-0.079, 5.706, -11.43], [0.085, 2.303, -11.428], [-4.008, 6.012, -11.032], [-1.929, 1.985, -10.029], [1.932, 6.024, -10.029], [-2.001, 10.021, -9.993], [-6.107, 6.141, -9.809], [-1.908, 5.88, -9.81], [2.007, 8.015, -8.587], [-1.983, 8.008, -8.54], [-6.031, 4.012, -8.54], [-2.009, 3.898, -8.445], [2.012, 4.112, -8.444], [0.015, 8.042, -7.126], [3.999, 7.993, -7.126], [-4.039, 3.993, -7.088], [-3.977, 8.032, -7.088], [0.001, 4.008, -7.047], [-4.012, 1.996, -5.664], [-4.009, 6.012, -5.678], [-4.006, 10.028, -5.664], [0.006, 1.977, -5.672], [-0.005, 6.038, -5.672], [2.005, 6.015, -4.253], [-2.005, 2.005, -4.253], [-2.005, 6.015, -4.253], [-2.005, 10.024, -4.253], [-6.015, 6.015, -4.253], [2.005, 8.019, -2.835], [-2.005, 4.01, -2.835], [-2.005, 8.019, -2.835], [-6.015, 4.01, -2.835], [2.005, 4.01, -2.835], [-4.01, 8.019, -1.418], [4.01, 8.019, -1.418], [0.0, 4.01, -1.418], [0.0, 8.019, -1.418], [-4.01, 4.01, -1.418], [-4.01, 10.024, 0.0], [0.0, 2.005, 0.0], [0.0, 6.015, 0.0], [-4.01, 2.005, 0.0], [-4.01, 6.015, 0.0], [-2.005, 6.015, 1.418], [-2.005, 10.024, 1.418], [-6.015, 6.015, 1.418], [2.005, 6.015, 1.418], [-2.005, 2.005, 1.418], [-2.005, 8.019, 2.835], [-6.015, 4.01, 2.835], [2.005, 4.01, 2.835], [2.005, 8.019, 2.835], [-2.005, 4.01, 2.835], [0.0, 4.01, 4.253], [0.0, 8.019, 4.253], [-4.01, 4.01, 4.253], [-4.01, 8.019, 4.253], [0.0, 0.0, 4.253], [0.024, 6.02, 5.672], [-4.011, 2.004, 5.677], [-4.037, 6.009, 5.672], [-4.017, 10.028, 5.663], [0.005, 2.001, 5.663], [-2.008, 6.017, 7.047], [-2.021, 10.058, 7.088], [-1.991, 1.975, 7.088], [-6.041, 6.03, 7.127], [2.028, 6.004, 7.127], [-1.9, 4.005, 8.443], [-2.116, 8.027, 8.444], [1.996, 8.002, 8.541], [-6.01, 4.03, 8.54], [-6.017, 8.022, 8.588], [-0.134, 7.929, 9.809], [-3.88, 4.104, 9.81], [-8.022, 4.01, 9.995], [0.01, 4.087, 10.029], [-4.026, 7.951, 10.031], [-0.007, 10.026, 11.034], [-3.71, 5.934, 11.426], [-0.309, 6.1, 11.429], [0.071, 2.025, 11.482], [-4.089, 10.008, 11.487], [-2.135, 1.521, 12.488], [-1.886, 10.521, 12.49], [-5.759, 5.224, 12.515], [1.737, 6.816, 12.519], [-2.009, 6.018, 13.861], [-2.408, 3.2, 14.49], [-1.606, 8.847, 14.493], [-4.851, 6.44, 14.621], [0.833, 5.607, 14.624], [-4.375, 9.309, 14.69], [0.368, 2.74, 14.696], [-0.004, 0.01, 14.849], [-5.252, 3.672, 14.935], [1.238, 8.374, 14.938], [-2.006, 6.024, 17.214], [-2.368, 3.264, 17.348], [-1.645, 8.787, 17.351], [-4.794, 6.416, 17.39], [0.784, 5.631, 17.394], [-4.409, 9.206, 17.374], [0.395, 2.843, 17.374], [-8.021, 4.019, 17.488], [-5.186, 3.606, 17.504], [1.172, 8.442, 17.505], [0.403, 2.82, 20.105], [0.802, 5.62, 20.102], [-2.004, 6.022, 20.026], [-1.613, 8.822, 20.065], [-4.411, 9.223, 20.105], [-8.02, 4.018, 20.172], [1.205, 8.422, 20.171], [-2.398, 3.223, 20.064], [-5.213, 3.623, 20.17], [-4.813, 6.425, 20.1], [0.81, 5.618, 22.814], [1.211, 8.418, 22.858], [-1.609, 8.825, 22.75], [-5.219, 3.624, 22.857], [-8.017, 4.016, 22.893], [0.404, 2.813, 22.82], [-2.398, 3.215, 22.75], [-2.004, 6.021, 22.75], [-4.815, 6.423, 22.813], [-4.412, 9.229, 22.82]]}, "structure_relaxed_in_r2scan": {"lattice_angstrom": [[4.01, 8.019, 0.0], [-8.019, 4.01, 0.0], [-0.004, -4.003, 42.926]], "species": ["As", "As", "Sc", "As", "As", "Sc", "Sc", "Sc", "Sc", "As", "Sc", "Sc", "As", "Sc", "Sc", "As", "As", "As", "As", "Sc", "Ga", "Ga", "Ga", "Ga", "As", "As", "As", "As", "As", "Ga", "Ga", "Ga", "Ga", "Ga", "As", "As", "As", "As", "As", "Ga", "Ga", "Ga", "Ga", "Ga", "As", "As", "As", "As", "As", "Ga", "Ga", "Ga", "Ga", "Ga", "As", "As", "As", "As", "As", "Ga", "Ga", "Ga", "Ga", "Ga", "As", "As", "As", "As", "As", "Ga", "Ga", "Ga", "Ga", "Ga", "As", "As", "As", "As", "As", "Ga", "Ga", "Ga", "Ga", "Ga", "As", "As", "As", "As", "As", "Ga", "Ga", "Ga", "Ga", "Ga", "As", "As", "As", "As", "As", "Ga", "Ga", "Ga", "Ga", "Ga", "As", "As", "As", "As", "As", "Ga", "Ga", "Ga", "Ga", "Sc", "As", "As", "As", "As", "Sc", "Sc", "As", "Sc", "Sc", "As", "Sc", "Sc", "Sc", "Sc", "As", "As", "Sc", "As", "As", "Sc", "As", "Sc", "As", "Sc", "As", "Sc", "As", "Sc", "As", "Sc", "As", "Sc", "As", "Sc", "As", "Sc", "As", "Sc", "As"], "cartesian_positions_angstrom": [[-2.416, 7.194, -17.51], [-5.6, 4.837, -17.51], [-2.003, 10.025, -17.489], [3.184, 6.415, -17.381], [-3.181, 1.606, -17.381], [0.396, 6.796, -17.402], [-0.393, 1.226, -17.402], [-5.25, 7.654, -17.364], [-2.767, 4.377, -17.363], [0.002, 4.011, -17.222], [-2.356, 7.257, -14.952], [-5.661, 4.772, -14.952], [-2.003, 10.025, -14.826], [-4.738, 10.405, -14.721], [0.732, 9.644, -14.721], [0.4, 6.859, -14.613], [-0.397, 1.161, -14.614], [-2.848, 4.414, -14.486], [-5.169, 7.616, -14.487], [0.001, 4.01, -13.835], [-7.21, 4.261, -12.507], [-0.808, 7.769, -12.506], [-4.5, 4.12, -12.471], [-3.518, 7.91, -12.472], [0.013, 9.941, -11.468], [-4.021, 10.109, -11.468], [-0.079, 5.726, -11.408], [0.08, 2.294, -11.409], [-4.009, 6.016, -11.034], [-1.931, 1.99, -10.021], [1.933, 6.029, -10.021], [-2.004, 10.024, -9.962], [-6.099, 6.15, -9.798], [-1.92, 5.879, -9.798], [2.006, 8.019, -8.577], [-1.983, 8.006, -8.526], [-6.035, 4.023, -8.526], [-2.016, 3.897, -8.438], [2.017, 4.122, -8.438], [0.015, 8.044, -7.114], [3.995, 7.994, -7.114], [-4.041, 3.996, -7.077], [-3.978, 8.033, -7.077], [0.0, 4.009, -7.048], [-4.015, 2.0, -5.661], [-4.01, 6.014, -5.676], [-4.004, 10.029, -5.661], [0.006, 1.981, -5.673], [-0.006, 6.037, -5.673], [2.005, 6.015, -4.253], [-2.005, 2.005, -4.253], [-2.005, 6.015, -4.253], [-2.005, 10.024, -4.253], [-6.015, 6.015, -4.253], [2.005, 8.019, -2.835], [-2.005, 4.01, -2.835], [-2.005, 8.019, -2.835], [-6.015, 4.01, -2.835], [2.005, 4.01, -2.835], [-4.01, 8.019, -1.418], [4.01, 8.019, -1.418], [0.0, 4.01, -1.418], [0.0, 8.019, -1.418], [-4.01, 4.01, -1.418], [-4.01, 10.024, 0.0], [0.0, 2.005, 0.0], [0.0, 6.015, 0.0], [-4.01, 2.005, 0.0], [-4.01, 6.015, 0.0], [-2.005, 6.015, 1.418], [-2.005, 10.024, 1.418], [-6.015, 6.015, 1.418], [2.005, 6.015, 1.418], [-2.005, 2.005, 1.418], [-2.005, 8.019, 2.835], [-6.015, 4.01, 2.835], [2.005, 4.01, 2.835], [2.005, 8.019, 2.835], [-2.005, 4.01, 2.835], [0.0, 4.01, 4.253], [0.0, 8.019, 4.253], [-4.01, 4.01, 4.253], [-4.01, 8.019, 4.253], [0.0, 0.0, 4.253], [0.022, 6.021, 5.674], [-4.011, 2.005, 5.677], [-4.035, 6.008, 5.674], [-4.016, 10.03, 5.662], [0.003, 2.0, 5.662], [-2.007, 6.017, 7.049], [-2.02, 10.058, 7.078], [-1.993, 1.975, 7.079], [-6.041, 6.032, 7.116], [2.028, 6.001, 7.116], [-1.896, 4.0, 8.44], [-2.12, 8.033, 8.44], [1.989, 8.0, 8.528], [-6.004, 4.033, 8.528], [-6.018, 8.022, 8.579], [-0.139, 7.938, 9.8], [-3.878, 4.097, 9.8], [-8.023, 4.013, 9.965], [0.011, 4.086, 10.023], [-4.028, 7.95, 10.024], [-0.004, 10.028, 11.038], [-3.725, 5.938, 11.411], [-0.294, 6.098, 11.411], [0.08, 2.021, 11.47], [-4.099, 10.016, 11.472], [-2.119, 1.518, 12.475], [-1.899, 10.521, 12.476], [-5.768, 5.21, 12.51], [1.749, 6.829, 12.51], [-2.01, 6.02, 13.838], [-2.412, 3.172, 14.489], [-1.604, 8.87, 14.49], [-4.857, 6.42, 14.615], [0.84, 5.623, 14.617], [-4.393, 9.302, 14.723], [0.377, 2.743, 14.723], [-0.003, 0.007, 14.829], [-5.256, 3.665, 14.955], [1.238, 8.378, 14.955], [-2.008, 6.022, 17.223], [-2.374, 3.253, 17.366], [-1.642, 8.79, 17.366], [-4.793, 6.417, 17.404], [0.778, 5.628, 17.404], [-4.412, 9.205, 17.383], [0.397, 2.839, 17.383], [-8.022, 4.017, 17.492], [-5.191, 3.605, 17.512], [1.175, 8.44, 17.512], [0.403, 2.818, 20.112], [0.802, 5.62, 20.102], [-2.007, 6.022, 20.034], [-1.612, 8.825, 20.065], [-4.417, 9.226, 20.112], [-8.022, 4.017, 20.178], [1.203, 8.423, 20.176], [-2.402, 3.219, 20.065], [-5.218, 3.62, 20.176], [-4.817, 6.424, 20.102], [0.804, 5.617, 22.816], [1.205, 8.421, 22.863], [-1.61, 8.826, 22.752], [-5.218, 3.622, 22.863], [-8.021, 4.017, 22.894], [0.4, 2.817, 22.826], [-2.403, 3.218, 22.752], [-2.007, 6.022, 22.75], [-4.817, 6.427, 22.815], [-4.414, 9.226, 22.826]]}}], "notes_on_the_results": {"notes": ["the search could add or remove atoms at the chemical potentials given, as if from a reservoir, and the interface energy includes what that gained; had the two crystals been their only source, with pure elements left over, the same cells would give 0.98 J/m², or less if those elements reacted in turn", "the calculated gap is 0.2 to 0.4 eV narrower than the measured one"]}, "run_times": ["structure search with the learned potential PET-MAD, 3 runs (96 to 153 atoms): 382 to 531 s each on 16 vCPUs (AMD EPYC).", "r²SCAN relaxation in our DFT code, 2 runs (120 to 153 atoms): 168 to 240 s each on 16 vCPUs (AMD EPYC).", "r²SCAN single point in our DFT code (120 atoms): 700 s on 16 vCPUs (AMD EPYC).", "r²SCAN single point in our DFT code (153 atoms): 223 s on 60 vCPUs (AMD EPYC)."]}